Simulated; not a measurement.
{"formula": "Sr2Ir5Si4", "space_group": "Fmmm", "property": "Bader charges", "method": {"name": "r²SCAN, with Bader's analysis of the density", "program": "our DFT code", "known_error": "In our tests on over 100 crystals, our DFT code's and VASP's mean charges of an element differed by 0.01 e in the median, and by about 0.3 e at most, in perchlorates, where our DFT code's match a calculation with all the electrons."}, "notes": ["Sites are numbered by element in the order of the structure's list, and are given only where an element's atoms differ by 0.05 e or more.", "A Bader charge is not an oxidation state: in a salt it's usually smaller, and in an alloy it also counts how the atoms share the space.", "Our own script averages the atoms' charges, and gives any maximum of the density on a bond between two like atoms of a non-metal or metalloid to those atoms.", "Electrons between the atoms, as in an electride, count as an atom's unless the density has a maximum there.", "The values leave out spin–orbit coupling."], "values": {"mean_charges_e": {"Sr": 1.43, "Ir": -1.45, "Si": 1.1}, "charges_of_unlike_sites_e": {"Ir1": -1.42, "Ir2": -1.21, "Ir3": -1.71}, "mean_basin_volumes_Å3": {"Sr": 17.3, "Ir": 23.4, "Si": 11.6}}, "structure": {"cell": {"a": 5.703, "b": 10.063, "c": 13.8}, "sites": [["Sr", "8i", 0, 0, 0.3716], ["Ir", "4a", 0, 0, 0], ["Ir", "8e", 0.25, 0.25, 0], ["Ir", "8f", 0.25, 0.25, 0.25], ["Si", "16m", 0, 0.1634, 0.1275]], "relaxed_in": "r²SCAN", "starting_structure": "a calculated one from the Alexandria database"}, "ground_state": {"method": "r²SCAN", "program": "our DFT code", "energy_above_hull_meV_per_atom": 49, "magnetic_order": "none"}, "run_times": {"this_property": ["Our DFT code, r²SCAN single point with Bader charges (11 atoms, 480 k-points): 65 s on 4 vCPUs (AMD EPYC)."]}}